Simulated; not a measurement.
{"formula": "Nb3Pb", "space_group": "Pm-3n", "property": "orbital make-up of the electronic states", "method": {"name": "r²SCAN, with Löwdin's projections of the states", "program": "our DFT code", "known_error": "In our tests on 61 crystals, our DFT code and VASP agreed within 0.05 eV on a centre and 1 point on a share nine times in ten, but another choice of orbitals often changes a share by 10 to 60% of itself, and typically moves a centre by 0.1 eV, or by 0.3 for an early metal's d and 0.7 for a metal's p."}, "notes": ["Our DFT code projects the states on free atoms' orbitals, made orthogonal by Löwdin's method, and our own script averages over energy, so counts and shares are approximate.", "A shell's centre is the mean energy of the middle 80% of its filled states, over all its element's atoms, and its marks are the means around their 10% and 90% points. Its count includes its share of the bonds, so a formally empty shell has one too.", "Energies are from the Fermi level, and states are counted down to −17 eV. A shell may have gaps between its marks, so its centre is a mean and needn't be a level. Weight in a distant band can pull a mark far out, and the centre too.", "Densities of states are of both spins, and are converged to about 5%, except beside narrow peaks and in dips. Those at the Fermi level are averaged over about 0.1 eV, so beside a steep edge they take in its tail.", "The rest of the states lies in shells that aren't named, such as most elements' outer s, or in no orbital, as between the atoms. Most metals' empty p shells aren't projected on, so their neighbours' counts and shares take in part of that weight.", "These states are calculated without spin–orbit coupling, which would split Pb 6p."], "caution": "The crystal's structure or ground state is in some doubt; see the notes after the results.", "values": {"filled_shells": {"Nb 4d": {"electrons_per_atom": 4.3, "centre_eV": -1.68, "lower_mark_eV": -3.9, "upper_mark_eV": -0.2}, "Pb 6s": {"electrons_per_atom": 1.3, "centre_eV": -9.62, "lower_mark_eV": -10.1, "upper_mark_eV": -7.4}, "Pb 6p": {"electrons_per_atom": 2.8, "centre_eV": -3.13, "lower_mark_eV": -4.6, "upper_mark_eV": -1.0}}, "states_at_the_fermi_level_per_eV_per_atom": 1.49, "mean_states_per_eV_per_atom_in_ranges_from_the_fermi_level": {"−1.5 to 0 eV": 1.05, "−0.3 to 0 eV": 1.5, "0 to 0.3 eV": 0.77, "0 to 1.5 eV": 0.51}, "shares_at_the_fermi_level_percent": {"Nb 4d": 84, "Pb 6p": 7, "Pb 6s": 1, "the rest": 8}, "states_at_the_fermi_level_per_eV_per_atom_of_its_element": {"Nb 4d": 1.68, "Pb 6s": 0.031, "Pb 6p": 0.4}}, "structure": {"cell": {"a": 5.352}, "sites": [["Nb", "6c", 0.25, 0, 0.5], ["Pb", "2a", 0, 0, 0]], "relaxed_in": "r²SCAN", "starting_structure": "a measured one from the Crystallography Open Database"}, "ground_state": {"method": "r²SCAN", "program": "our DFT code", "energy_above_hull_meV_per_atom": 34, "magnetic_order": "ferromagnetic", "kind_of_order_is_decided_in_this_method": false}, "notes_on_the_results": {"notes": ["Within 1.5 eV of the Fermi level the density of states, per eV and atom and averaged over about 0.1 eV, is highest (1.72) at −0.50 eV. It stays above half of that from −0.68 to +0.13 eV. Within 1.5 eV of the Fermi level it is lowest (0.27) at +0.35 eV.", "The remaining notes are on the crystal's structure and ground state.", "DFT often gives a metal weak moments that the real one lacks, so this one's may not be real."]}, "run_times": {"this_property": ["Our DFT code, r²SCAN single point with density of states, 2 runs (8 atoms, 12×12×12 k-mesh for the density of states, spin-polarised): 18 s (7×7×7 k-mesh) and 32 s (10×10×10 k-mesh) on 16 vCPUs (AMD EPYC)."]}}